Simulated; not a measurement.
{"formula": "K3ErBi2Te6", "space_group": "C2/m", "property": "relaxed structure and formation energy", "method": {"name": "r²SCAN+rVV10", "program": "Our DFT code, and our DFT code for spin–orbit coupling"}, "notes": ["A learned potential took the relaxation's first steps, and DFT finished it. No distortion of lower symmetry was looked for, except any that an order of spins or orbitals brings, so the crystal may be unstable against one.", "The values with spin–orbit coupling rest on a further run, with no atom moved. All the others leave it out. In our tests on four compounds of Pb, formation energies lay 0.12 eV per atom below measured enthalpies on average without the coupling, and 0.03 below with it.", "The hull is built from a list of measured and predicted phases of these elements, in the same method. Most of those were relaxed by a learned potential and then loosely by DFT, which in a few left the potential's cell as it was.", "A label such as K1 counts that element's sites, in the structure's order.", "Our list of phases has no other structure of this formula, so none was compared.", "Er is calculated as trivalent, with its 4f electrons held in the core, so their moment and levels are left out. Its PAW file is pslibrary's, regenerated with an added f projector that was set by agreement with VASP.", "Without spin–orbit coupling, the gap in r²SCAN+rVV10 of a compound of Pb, Bi or Po can be far wider than the real one, as it is in PbTe and Bi₂Te₃.", "With spin–orbit coupling a gap in r²SCAN+rVV10 is usually too narrow, so it needn't be nearer the real one than the gap without."], "values": {"formation_energy_eV_per_atom": -1.028, "energy_above_hull_meV_per_atom": 3, "band_gap_eV": 2.03, "gap_is_direct": false, "least_direct_gap_eV": 2.21, "density_g_per_cm3": 5.69, "volume_Å3_per_atom": 35.72, "magnetic_order_without_4f_moments": "none", "formation_energy_with_spin_orbit_eV_per_atom": -0.979, "band_gap_with_spin_orbit_eV": 1.26, "least_direct_gap_with_spin_orbit_eV": 1.45, "dimensions_of_bonding": 3, "is_polar": false, "nearest_neighbours_Å": {"Er–Te": 3.08, "Bi–Te": 3.14, "K–Te": 3.48}, "neighbours": {"K1": "6 Te (4 at 3.48 and 2 at 3.53 Å) [KTe₆ octahedron, angles 79 to 101°]", "K2": "6 Te (2 at 3.48, 2 at 3.50 and 2 at 3.51 Å) [KTe₆ octahedron, angles 78 to 101°]", "Er": "6 Te at 3.08 Å [ErTe₆ octahedron]", "Bi": "6 Te (2 at 3.14 and 4 at 3.15 Å) [BiTe₆ octahedron, angles 86 to 93°]", "Te1": "1 Er at 3.08 Å, 2 Bi at 3.15 Å and 3 K (2 at 3.50 and 1 at 3.53 Å)", "Te2": "1 Er at 3.08 Å, 2 Bi at 3.14 and 3.15 Å and 3 K (2 at 3.48 and 1 at 3.51 Å)"}, "lowest_mixture_of_other_formulas": [{"formula": "KBiTe2", "space_group": "R-3m", "share_of_atoms": 0.667, "formation_energy_eV_per_atom": -0.729, "structure_is_by_analogy": true}, {"formula": "KErTe2", "space_group": "R-3m", "share_of_atoms": 0.333, "formation_energy_eV_per_atom": -1.633, "structure_is_from": "the Materials Project"}], "energy_above_that_mixture_meV_per_atom": 3}, "structure": {"cell": {"a": 7.809, "b": 13.523, "c": 8.526, "beta": 107.77}, "sites": [["K", "2a", 0, 0, 0], ["K", "4g", 0, 0.3297, 0], ["Er", "2d", 0, 0.5, 0.5], ["Bi", "4h", 0, 0.1662, 0.5], ["Te", "4i", 0.2448, 0, 0.7136], ["Te", "8j", 0.2338, 0.3367, 0.712]], "relaxed_in": "r²SCAN+rVV10", "before_relaxation": {"source": "a calculated one from the Alexandria database", "space_group": "C2/m", "cell": {"a": 7.9, "b": 13.684, "c": 8.673, "beta": 107.67}, "sites": [["K", "2a", 0, 0, 0], ["K", "4g", 0, 0.3291, 0], ["Er", "2d", 0, 0.5, 0.5], ["Bi", "4h", 0, 0.1661, 0.5], ["Te", "4i", 0.2439, 0, 0.7102], ["Te", "8j", 0.2326, 0.3368, 0.7086]]}}, "notes_on_the_results": {"notes": ["Through its 6 Te, Er shares edges with 6 Bi. Through its 6 Te, Bi shares edges with 3 Er and 3 Bi. That count leaves out K.", "The formation energy is relative to bcc K, hcp Er (with weak ferromagnetic 5d moments in r²SCAN+rVV10; another order or stacking of that metal may lie slightly lower), rhombohedral Bi and trigonal Te.", "Formation energies here have false steps from one lanthanide to the next. The energy above the hull mostly cancels these steps. These calculations overstate the lanthanides' contraction. In our r²SCAN tests against measured cells, insulators' volumes were typically 2% too large with Pr or Nd and 1 to 2% too small with Dy to Tm, against 0.5% too large with Y, La or Lu.", "No moments survive from a start with parallel spins.", "The band gap is indirect, from the zone-boundary point k = (0, 1, 0) to the zone-boundary point k = (0, 0, 0.5). The least direct gap lies at the zone-boundary point k = (0, 0, 0.5). Here k is in the reciprocal axes of the conventional cell.", "The earlier builds can't add it with PAW files that hold 4f electrons in the core. The two runs' gaps are 1.26 eV with the coupling and 2.02 eV without it, and the gap that is given adds that change to the ground state's own."], "on_the_method": {"known_error": "On compounds with a large volume per atom in our tests, it missed measured formation enthalpies by 0.06 eV per atom and volumes by 1.7% on average. Its competing phases and elements may have used any of our builds. Put on one zero, their energies agreed within 0.13 meV per atom in nine of ten, but about one magnetic run in fifty ended in another state."}}, "run_times": {"relaxation_and_ground_state": ["The learned potential PET-OMat, first guess at the structure, which DFT may not use (12 atoms): 6 s on 4 vCPUs (Intel Xeon).", "Our DFT code, r²SCAN+rVV10 single point (12 atoms, 3×3×3 k-mesh, spin-polarised): 43 s on 4 vCPUs (Intel Xeon).", "Our DFT code, r²SCAN+rVV10 relaxation, 2 runs (12 atoms): 11 s (3×3×3 k-mesh, 6 steps) and 13 s (100 k-points, 2 steps) on 16 vCPUs (Intel Xeon).", "Our DFT code, r²SCAN+rVV10 single point with band energies, 2 runs (12 atoms, 3×3×3 k-mesh): 17 s (bands at 60 k-points) and 18 s (bands at 81 k-points) on 16 vCPUs (Intel Xeon).", "Our DFT code, r²SCAN+rVV10 single point with band energies (12 atoms, 18 k-points, bands at 11 k-points): 25 s on 4 vCPUs (Intel Xeon).", "Our DFT code, r²SCAN+rVV10+SOC single point with band energies (12 atoms, 18 k-points, bands at 11 k-points, with a search for the band edges over many further k-points): 2.5 min on 4 vCPUs (Intel Xeon).", "Together these used 31 vCPU-minutes."]}}